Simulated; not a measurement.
{"formula": "AgRhF6", "space_group": "P-1", "property": "vacancy", "of": {"defect": "Ag vacancy", "charge": 0}, "method": {"name": "r²SCAN supercell, relaxed in a fixed cell", "program": "dft", "known_error": "In 25 pure metals the vacancy's energy was 0.3 eV from the measured one on average and up to 1.1 eV off, and five vacancies other than O's in compounds with a gap were 0.2 to 1.1 eV too low; no alloy or metallic compound was checked, and of magnetic compounds only two oxides, whose O vacancies were 0.3 and 0.9 eV too high."}, "notes": ["It is in a ferromagnetic supercell of 64 atoms that repeats every 10.0 Å.", "In the compound the chemical potential of Ag is at most its element's, and wherever it is lower, the vacancy costs less by as much.", "Only the neutral defect was calculated, though in a crystal with a gap a charged one may cost less.", "The remaining notes are on the crystal's structure and ground state.", "r²SCAN can choose the wrong magnetic order, or give one to a crystal that really has none."], "caution": "The crystal's structure or ground state is in some doubt; see the notes after the results.", "values": {"formation_energy_with_its_atom_put_in_its_element_eV": 2.71, "the_same_with_no_atom_moved_eV": 3.23, "element_as": "fcc Ag (space group Fm-3m)", "change_of_net_moment_muB": 1.0}, "structure": {"cell": {"a": 4.984, "b": 5.033, "c": 5.552, "alpha": 113.66, "beta": 91.42, "gamma": 118.77}, "sites": [["Ag", "1a", 0, 0, 0], ["Rh", "1f", 0.5, 0, 0.5], ["F", "2i", 0.1223, 0.5743, 0.2773], ["F", "2i", 0.2676, 0.1524, 0.7212], ["F", "2i", 0.4355, 0.173, 0.2643]], "relaxed_in": "r²SCAN", "starting_structure": "a calculated one from the Materials Cloud three-dimensional crystals database, as copied in the data set Massive Atomic Diversity"}, "ground_state": {"method": "r²SCAN", "program": "dft", "energy_above_hull_meV_per_atom": 0, "magnetic_order": "ferromagnetic"}, "notes_on_the_results": {"notes": ["Relaxing moves the nearest atoms: 6 F by 0.01 Å outwards on average.", "The crystal's gap in r²SCAN is 0.11 eV, and the vacancy leaves 2.0 empty states in it, about 0.0 eV above the valence band.", "A learned potential (PET-OMat) gave DFT its first guess, and found no other low minimum by pushing the atoms around this vacancy.", "The remaining notes are on the crystal's structure and ground state.", "The crystal's relaxation began in space group R-3 with 8 atoms in the primitive cell, and didn't keep that symmetry.", "Without a U, the gap in r²SCAN of a compound with moments on an open d shell can be several times too narrow.", "The ground state leaves out spin–orbit coupling, which is strong on Rh, and can change or remove the moments, and with them the order and any gap."]}, "run_times": {"this_property": ["The learned potential PET-OMat, relaxations of a supercell with a vacancy (63 atoms, 1 defect position): 77 s on 16 vCPUs (AMD EPYC).", "r²SCAN relaxation in a fixed cell, 2 runs (12 k-points, spin-polarised, 6 steps): 51 s (63 atoms) and 51 s (64 atoms) on 16 vCPUs (AMD EPYC).", "r²SCAN single point, 5 runs (spin-polarised): from 9 s (16 atoms, 48 k-points) to 87 s (63 atoms, 48 k-points) on 16 vCPUs (AMD EPYC), summing to 3.0 min.", "Together these used 97 vCPU-minutes.", "Its runs, timed or not, include those on the perfect crystal, but not any shared ones behind its element's energy."]}}